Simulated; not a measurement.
{"formula": "BaSr8Ca3", "space_group": "P-31m", "property": "orbital make-up of the electronic states", "method": {"name": "r²SCAN, with Löwdin's projections of the states", "program": "our DFT code", "known_error": "In our tests on 61 crystals, our DFT code and VASP agreed within 0.05 eV on a centre and 1 point on a share nine times in ten, but another choice of orbitals often changes a share by 10 to 60% of itself, and typically moves a centre by 0.1 eV, or by 0.3 for an early metal's d and 0.7 for a metal's p."}, "notes": ["Our DFT code projects the states on free atoms' orbitals, made orthogonal by Löwdin's method, and our own script averages over energy, so counts and shares are approximate."], "caution": "Some of these results are doubtful; see the notes after them.", "structure": {"cell": {"a": 7.359, "c": 13.856}, "sites": [["Ba", "1a", 0, 0, 0], ["Sr", "2c", "1/3", "2/3", 0], ["Sr", "6k", 0.3356, 0, 0.2608], ["Ca", "1b", 0, 0, 0.5], ["Ca", "2d", "1/3", "2/3", 0.5]], "relaxed_in": "r²SCAN", "starting_structure": "a calculated one from the Alexandria database"}, "values": {"filled_shells": null, "shares_at_the_fermi_level_percent": null}, "ground_state": {"method": "r²SCAN", "program": "our DFT code", "energy_above_hull_meV_per_atom": 21, "magnetic_order": "ferromagnetic"}, "notes_on_the_results": {"notes": ["A run for this analysis departs from the ground state's: a moment differs by 0.15 μB. So one of the two isn't converged, or they are in different states. For that reason its figures, which follow, don't count as the crystal's values. Filled states per atom, of the shells that this analysis covers, with their centre, and in brackets their mean energies around the 10% and the 90% mark: Ba 5p, 6.0 electrons at −14.63 eV (−14.70 to −14.57). Energies are from the Fermi level, and states are counted down to −17 eV. A shell may have gaps between its marks, and a little weight in a distant band can pull either one far out.", "A run for this analysis departs from the ground state's: a moment differs by 0.15 μB. So one of the two isn't converged, or they are in different states. For that reason its figures, which follow, don't count as the crystal's values. States at the Fermi level, per eV and per atom of each element: Ba 5d 1.124, Sr 4d 0.761 and Ca 3d 0.452. So the states there are 10% Ba 5d, 54% Sr 4d, 12% Ca 3d and 24% in other orbitals. The d shells of Ba, Sr and Ca are wide enough to take in part of their neighbours' states, so their shares can be too high. All the states, of both spins, per eV and atom: 0.933 at the Fermi level. Below it they average 0.944 over 0.3 eV and 0.868 over 1.5 eV, and above it 0.923 and 1.651. Within 1.5 eV of the Fermi level, and averaged over about 0.1 eV, that density is highest (2.21) at +1.25 eV. It is lowest (0.59) at the lower end of that range.", "The remaining notes are on the crystal's structure and ground state.", "DFT often gives a metal weak moments that the real one lacks, so this one's may not be real."]}, "run_times": {"this_property": ["Our DFT code, r²SCAN single point with density of states, 8 runs (12 atoms, 605-point k-mesh for the density of states, spin-polarised): from 1.9 min to 11 min (both of those: 108 k-points) on 16 vCPUs (AMD EPYC), summing to 51 min.", "Of these, the runs added for the analysis of the shells (methods run: r²SCAN) used 6.9 vCPU-hours.", "Of these, the runs added for the analysis of the Fermi level (methods run: r²SCAN) used 6.7 vCPU-hours.", "A calculation may also rest on runs that weren't added for it."]}}